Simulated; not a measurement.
{"material": "CoSn₂ on H-terminated diamond(111)", "family": "contacts to diamond", "design": {"semiconductor": "diamond", "face": "(111)", "contact": "CoSn2", "termination": "H"}, "name": "CoSn₂ on H-terminated diamond(111)", "semiconductor": "diamond", "semiconductor_face": "(111)", "contact": "CoSn2", "contact_structure": "relaxed from COD 1524261", "contact_space_group": "I4/mcm", "spin": "none, so any magnetic order is left out", "terminating_element": "H", "segregated_element": null, "method": "Periodic cells of alternating semiconductor and contact, each with two interfaces and its own orientation of the contact, which takes the strain. The learned potential PET-MAD chose each cell's endings and arrangement. Our DFT code then relaxed all but the semiconductor's middle in r²SCAN (PAW, 480 eV). A barrier joins r²SCAN's Fermi level to the bulk's HSE06 band edges through the electrostatic potential in that middle, with spin–orbit coupling in the valence edge. It and the interface energy are means of the cell's two interfaces. The interface energy is against the bulk semiconductor and the strained contact, whose strain energy is the learned potential's, at the chemical potentials given, which are in the middle of any range that is left free, and against the pure element for any added atoms. That with no reservoir has each cell at the potentials that favour it least, of those that the two crystals allow. A relaxation has settled once its forces are under 0.12 eV/Å and the next step promises under 0.03 eV, or once they are under 0.35 eV/Å and two steps have gained under 0.03 eV.", "check_against_measurements": {"summary": "This method failed its comparison with measurements on such contacts. Against published hole barriers of 38 contacts on bare or terminated diamond, it was 0.62 eV off (root mean square), and 0.31 eV too high on average. The difference between two contacts or terminations was 0.66 eV off, which ties with the 0.67 eV of predicting none. Compounds and interface energies are unchecked. That comparison came before terminated faces were made to keep their order, and a rerun of most of those cases was no better. The calculated gap is 5.30 eV, against a measured 5.47 (as quoted by Baumann and Nemanich, Journal of Applied Physics 83, 2072, 1998). So these values are this method's, and aren't known to be a real contact's.", "properties": {}}, "notes": ["with one cell, the barrier is that of the arrangement found, and another search could give a different one", "the interface energy includes the added atoms' binding, against their own gas or crystal, so it can be negative", "every interface is clean and at 0 K; the search lets the outer 3 to 4 Å of each crystal mix, which for a reactive metal can take up most or all of the contact, as that may be only 11 Å thick", "the search is short and can miss the lowest arrangement, and the barriers have no image lowering or band bending", "the k-mesh is shifted to leave out the zone's centre, so states at a band's very edge aren't sampled; a negative barrier means that the Fermi level lies in the band, and its size is rough", "VASP supplied the band edges' small steps from the k-mesh to the true extrema, and the spin–orbit shift", "each face has one terminating atom for each of its outer atoms, and the search favoured arrangements that keep that layer on it under the contact"], "caution": "Some of these results are doubtful; see the notes after them.", "electron_barrier_eV": 4.8, "hole_barrier_eV": 0.49, "hse06_band_gap_eV": 5.3, "interface_energy_J_per_m2": -0.44, "interface_energy_with_no_reservoir_J_per_m2": -0.44, "values_are": "means over the cells", "cells_without_a_result": 0, "barrier_standard_error_eV": 0.14, "barrier_standard_error_is": "from the 0.14 eV by which such a contact's cells usually scatter", "chemical_potentials_against_the_elements_eV": {"C": 0.0, "Co": 0.03, "Sn": 0.03}, "cells": [{"contact_face": "(112)", "contact_strains_percent": [-2.3, -3.5], "area_angstrom2": 43.9, "formula": "C160H16Co10Sn22", "electron_barrier_eV": 4.8, "hole_barrier_eV": 0.49, "interface_energy_J_per_m2": -0.44, "rough_electron_barriers_at_the_semiconductors_upper_and_lower_faces_from_the_field_in_its_middle_eV": [4.85, 4.75], "k_mesh": [6, 4, 1], "largest_force_eV_per_angstrom": 0.237, "relaxation_settled": true, "thickest_mixed_layer_angstrom": 0.0, "contact_atoms": 32, "contact_atoms_over_3.6_angstrom_from_the_semiconductors": 32, "structure_from_the_learned_potential": {"lattice_angstrom": [[5.035, 0.0, 0.0], [0.0, 8.722, 0.0], [-1.737, -0.931, 39.447]], "species": ["Sn", "Sn", "Co", "Co", "Sn", "Sn", "Sn", "Sn", "H", "H", "H", "H", "H", "H", "H", "H", "C", "C", "C", "C", "C", "C", "C", "C", "C", "C", "C", "C", "C", "C", "C", "C", "C", "C", "C", "C", "C", "C", "C", "C", "C", "C", "C", "C", "C", "C", "C", "C", "C", "C", "C", "C", "C", "C", "C", "C", "C", "C", "C", "C", "C", "C", "C", "C", "C", "C", "C", "C", "C", "C", "C", "C", "C", "C", "C", "C", "C", "C", "C", "C", "C", "C", "C", "C", "C", "C", "C", "C", "C", "C", "C", "C", "C", "C", "C", "C", "C", "C", "C", "C", "C", "C", "C", "C", "C", "C", "C", "C", "C", "C", "C", "C", "C", "C", "C", "C", "C", "C", "C", "C", "C", "C", "C", "C", "C", "C", "C", "C", "C", "C", "C", "C", "C", "C", "C", "C", "C", "C", "C", "C", "C", "C", "C", "C", "C", "C", "C", "C", "C", "C", "C", "C", "C", "C", "C", "C", "C", "C", "C", "C", "C", "C", "C", "C", "C", "C", "C", "C", "C", "C", "C", "C", "C", "C", "C", "C", "H", "H", "H", "H", "H", "H", "H", "H", "Sn", "Sn", "Sn", "Sn", "Co", "Co", "Sn", "Sn", "Co", "Co", "Sn", "Sn", "Sn", "Sn", "Co", "Co", "Sn", "Sn", "Sn", "Sn", "Co", "Co", "Sn", "Sn"], "cartesian_positions_angstrom": [[2.736, 1.67, -17.534], [3.969, 6.03, -16.571], [2.621, 8.23, -16.103], [2.621, 3.828, -16.104], [0.097, 3.289, -15.775], [0.096, 0.053, -15.767], [1.555, 6.028, -14.852], [2.599, 1.669, -14.507], [5.028, 0.008, -11.607], [3.778, 6.544, -11.607], [0.004, 4.36, -11.608], [3.781, 2.186, -11.607], [1.264, 6.545, -11.606], [2.517, 4.367, -11.609], [1.272, 2.187, -11.607], [2.517, 8.725, -11.604], [5.036, 8.725, -10.506], [3.78, 6.544, -10.506], [0.002, 4.364, -10.507], [3.78, 2.183, -10.508], [1.26, 6.543, -10.505], [2.517, 4.367, -10.508], [1.261, 2.184, -10.508], [2.519, 0.0, -10.504], [5.038, 7.272, -10.024], [3.779, 5.089, -10.024], [2.521, 2.912, -10.023], [2.52, 7.267, -10.021], [1.258, 5.09, -10.02], [0.003, 2.911, -10.022], [1.26, 0.73, -10.02], [3.778, 0.731, -10.018], [5.035, 7.27, -8.48], [3.778, 5.091, -8.479], [1.261, 5.091, -8.477], [2.518, 2.91, -8.478], [2.522, 7.269, -8.476], [0.003, 2.91, -8.478], [1.259, 0.727, -8.478], [3.78, 0.729, -8.474], [3.779, 3.635, -7.964], [2.518, 1.456, -7.963], [5.038, 5.818, -7.964], [1.26, 7.994, -7.968], [1.26, 3.638, -7.965], [3.779, 7.997, -7.966], [2.519, 5.817, -7.96], [5.038, 1.457, -7.961], [3.776, 3.638, -6.421], [2.52, 1.452, -6.421], [1.26, 3.638, -6.421], [5.037, 5.815, -6.42], [2.52, 5.818, -6.419], [1.258, 7.998, -6.424], [3.778, 7.995, -6.424], [5.038, 1.457, -6.418], [1.261, 6.545, -5.906], [3.777, 2.184, -5.907], [3.779, 6.544, -5.908], [1.264, 2.184, -5.906], [2.518, 4.365, -5.909], [2.52, -0.002, -5.906], [5.036, 4.361, -5.906], [5.034, 8.724, -5.908], [1.259, 6.542, -4.367], [3.775, 2.184, -4.368], [3.779, 6.545, -4.37], [1.261, 2.185, -4.367], [2.519, 4.359, -4.371], [2.517, -0.002, -4.367], [5.035, 4.357, -4.368], [0.002, -0.002, -4.368], [3.777, 5.09, -3.858], [1.259, 5.087, -3.857], [0.001, 7.268, -3.852], [3.777, 0.728, -3.858], [2.519, 7.266, -3.854], [1.259, 0.73, -3.856], [-0.001, 2.904, -3.853], [2.519, 2.909, -3.853], [3.777, 5.088, -2.313], [1.259, 5.088, -2.313], [0.0, 7.268, -2.313], [3.777, 0.727, -2.313], [2.518, 7.268, -2.313], [1.259, 0.727, -2.313], [0.0, 2.907, -2.313], [2.518, 2.907, -2.313], [0.0, 5.814, -1.799], [2.518, 5.814, -1.799], [1.259, 7.995, -1.799], [0.0, 1.454, -1.799], [3.777, 7.995, -1.799], [2.518, 1.454, -1.799], [1.259, 3.634, -1.799], [3.777, 3.634, -1.799], [0.0, 5.814, -0.257], [2.518, 5.814, -0.257], [1.259, 7.995, -0.257], [0.0, 1.454, -0.257], [3.777, 7.995, -0.257], [2.518, 1.454, -0.257], [1.259, 3.634, -0.257], [3.777, 3.634, -0.257], [1.259, 6.541, 0.257], [3.777, 6.541, 0.257], [2.518, 8.722, 0.257], [1.259, 2.18, 0.257], [0.0, 0.0, 0.257], [3.777, 2.18, 0.257], [2.518, 4.361, 0.257], [0.0, 4.361, 0.257], [1.259, 6.541, 1.799], [3.777, 6.541, 1.799], [2.518, 8.722, 1.799], [1.259, 2.18, 1.799], [0.0, 0.0, 1.799], [3.777, 2.18, 1.799], [2.518, 4.361, 1.799], [0.0, 4.361, 1.799], [2.518, 7.268, 2.313], [0.0, 7.268, 2.313], [3.777, 0.727, 2.313], [2.518, 2.907, 2.313], [1.259, 0.727, 2.313], [0.0, 2.907, 2.313], [3.777, 5.088, 2.313], [1.259, 5.088, 2.313], [2.518, 7.269, 3.854], [0.001, 7.269, 3.857], [3.779, 0.727, 3.856], [2.518, 2.908, 3.855], [1.259, 0.727, 3.855], [0.001, 2.906, 3.856], [3.776, 5.087, 3.853], [1.259, 5.087, 3.856], [2.52, 1.454, 4.368], [1.261, 7.995, 4.369], [3.778, 3.634, 4.367], [0.001, 1.453, 4.37], [2.519, 5.815, 4.365], [1.259, 3.634, 4.369], [-0.001, 5.813, 4.368], [3.776, 7.995, 4.368], [1.261, 3.636, 5.907], [3.777, 7.993, 5.906], [5.037, 1.455, 5.908], [3.776, 3.635, 5.906], [2.517, 5.814, 5.904], [0.0, 5.813, 5.908], [2.518, 1.457, 5.907], [1.261, 7.996, 5.907], [0.0, -0.0, 6.416], [1.26, 2.184, 6.42], [3.779, 2.182, 6.421], [0.001, 4.358, 6.424], [2.519, 4.363, 6.421], [2.52, 8.723, 6.418], [1.261, 6.541, 6.42], [3.776, 6.54, 6.42], [5.037, -0.003, 7.961], [3.778, 2.181, 7.967], [2.519, 4.365, 7.968], [1.261, 2.18, 7.966], [2.519, -0.003, 7.965], [1.261, 6.541, 7.966], [3.778, 6.543, 7.968], [5.036, 4.364, 7.972], [1.261, 5.09, 8.455], [3.777, 5.09, 8.456], [0.002, 2.909, 8.454], [2.518, 2.911, 8.45], [0.003, 7.267, 8.454], [1.259, 0.726, 8.446], [2.519, 7.267, 8.454], [3.779, 0.726, 8.448], [1.267, 5.093, 9.555], [3.776, 5.094, 9.557], [5.033, 2.912, 9.553], [2.498, 2.915, 9.549], [1.265, 0.729, 9.545], [5.039, 7.275, 9.552], [2.519, 7.268, 9.554], [3.78, 0.731, 9.549], [1.296, 0.751, 12.598], [2.344, 5.107, 12.948], [3.798, 7.853, 13.866], [3.797, 2.363, 13.875], [1.274, 7.309, 14.204], [1.271, 2.902, 14.207], [4.962, 5.108, 14.662], [1.165, 0.744, 15.63], [4.925, 7.275, 16.446], [4.925, 2.932, 16.448], [2.437, 6.549, 16.38], [2.436, 3.666, 16.384], [3.628, 0.744, 17.173], [4.896, 5.104, 17.936], [3.599, 2.91, 18.771], [3.6, 7.296, 18.772], [1.082, 2.204, 18.773], [1.082, 8.006, 18.773], [2.304, 5.103, 19.605], [3.571, 0.741, 20.37], [2.272, 7.272, 21.098], [2.274, 2.93, 21.096], [4.762, 6.545, 21.162], [4.763, 3.662, 21.162]]}, "structure_relaxed_in_r2scan": {"lattice_angstrom": [[5.035, 0.0, 0.0], [0.0, 8.722, 0.0], [-1.783, -0.923, 39.494]], "species": ["Sn", "Sn", "Co", "Co", "Sn", "Sn", "Sn", "Sn", "H", "H", "H", "H", "H", "H", "H", "H", "C", "C", "C", "C", "C", "C", "C", "C", "C", "C", "C", "C", "C", "C", "C", "C", "C", "C", "C", "C", "C", "C", "C", "C", "C", "C", "C", "C", "C", "C", "C", "C", "C", "C", "C", "C", "C", "C", "C", "C", "C", "C", "C", "C", "C", "C", "C", "C", "C", "C", "C", "C", "C", "C", "C", "C", "C", "C", "C", "C", "C", "C", "C", "C", "C", "C", "C", "C", "C", "C", "C", "C", "C", "C", "C", "C", "C", "C", "C", "C", "C", "C", "C", "C", "C", "C", "C", "C", "C", "C", "C", "C", "C", "C", "C", "C", "C", "C", "C", "C", "C", "C", "C", "C", "C", "C", "C", "C", "C", "C", "C", "C", "C", "C", "C", "C", "C", "C", "C", "C", "C", "C", "C", "C", "C", "C", "C", "C", "C", "C", "C", "C", "C", "C", "C", "C", "C", "C", "C", "C", "C", "C", "C", "C", "C", "C", "C", "C", "C", "C", "C", "C", "C", "C", "C", "C", "C", "C", "C", "C", "H", "H", "H", "H", "H", "H", "H", "H", "Sn", "Sn", "Sn", "Sn", "Co", "Co", "Sn", "Sn", "Co", "Co", "Sn", "Sn", "Sn", "Sn", "Co", "Co", "Sn", "Sn", "Sn", "Sn", "Co", "Co", "Sn", "Sn"], "cartesian_positions_angstrom": [[2.775, 1.666, -17.546], [3.969, 6.026, -16.592], [2.63, 8.236, -16.121], [2.63, 3.816, -16.12], [0.093, 3.364, -15.735], [0.092, -0.032, -15.741], [1.584, 6.027, -14.834], [2.528, 1.665, -14.525], [5.03, -0.01, -11.62], [3.778, 6.545, -11.616], [0.006, 4.355, -11.612], [3.781, 2.183, -11.615], [1.258, 6.547, -11.613], [2.511, 4.364, -11.613], [1.263, 2.186, -11.615], [2.516, 8.716, -11.62], [5.035, 8.718, -10.515], [3.779, 6.539, -10.513], [-0.001, 4.359, -10.509], [3.777, 2.18, -10.51], [1.258, 6.54, -10.508], [2.517, 4.361, -10.509], [1.258, 2.18, -10.508], [2.52, -0.003, -10.515], [5.035, 7.267, -10.023], [3.776, 5.087, -10.023], [2.517, 2.907, -10.017], [2.52, 7.264, -10.024], [1.257, 5.086, -10.024], [-0.001, 2.908, -10.021], [1.258, 0.725, -10.025], [3.779, 0.726, -10.025], [5.037, 7.27, -8.475], [3.777, 5.085, -8.479], [1.257, 5.086, -8.478], [2.518, 2.906, -8.472], [2.517, 7.268, -8.476], [-0.0, 2.906, -8.475], [1.258, 0.728, -8.478], [3.776, 0.729, -8.479], [3.778, 3.633, -7.963], [2.517, 1.452, -7.965], [5.034, 5.815, -7.966], [1.26, 7.998, -7.962], [1.259, 3.633, -7.964], [3.776, 7.999, -7.965], [2.518, 5.812, -7.967], [5.034, 1.453, -7.967], [3.776, 3.632, -6.421], [2.515, 1.454, -6.423], [1.259, 3.632, -6.42], [5.037, 5.813, -6.422], [2.519, 5.814, -6.423], [1.257, 7.995, -6.42], [3.776, 7.993, -6.422], [5.035, 1.456, -6.424], [1.26, 6.54, -5.905], [3.774, 2.178, -5.908], [3.777, 6.539, -5.908], [1.258, 2.178, -5.905], [2.518, 4.36, -5.903], [2.517, 0.002, -5.906], [5.035, 4.36, -5.905], [5.034, 8.724, -5.907], [1.259, 6.542, -4.367], [3.776, 2.178, -4.369], [3.779, 6.541, -4.371], [1.261, 2.179, -4.369], [2.519, 4.364, -4.365], [2.517, 0.0, -4.367], [5.034, 4.362, -4.367], [0.0, 0.002, -4.368], [3.777, 5.09, -3.853], [1.258, 5.088, -3.855], [0.0, 7.271, -3.854], [3.776, 0.726, -3.854], [2.52, 7.268, -3.855], [1.259, 0.726, -3.853], [-0.0, 2.907, -3.856], [2.519, 2.909, -3.855], [3.777, 5.088, -2.313], [1.259, 5.088, -2.313], [0.0, 7.268, -2.313], [3.777, 0.727, -2.313], [2.518, 7.268, -2.313], [1.259, 0.727, -2.313], [0.0, 2.907, -2.313], [2.518, 2.907, -2.313], [0.0, 5.814, -1.799], [2.518, 5.814, -1.799], [1.259, 7.995, -1.799], [0.0, 1.454, -1.799], [3.777, 7.995, -1.799], [2.518, 1.454, -1.799], [1.259, 3.634, -1.799], [3.777, 3.634, -1.799], [0.0, 5.814, -0.257], [2.518, 5.814, -0.257], [1.259, 7.995, -0.257], [0.0, 1.454, -0.257], [3.777, 7.995, -0.257], [2.518, 1.454, -0.257], [1.259, 3.634, -0.257], [3.777, 3.634, -0.257], [1.259, 6.541, 0.257], [3.777, 6.541, 0.257], [2.518, 8.722, 0.257], [1.259, 2.18, 0.257], [0.0, 0.0, 0.257], [3.777, 2.18, 0.257], [2.518, 4.361, 0.257], [0.0, 4.361, 0.257], [1.259, 6.541, 1.799], [3.777, 6.541, 1.799], [2.518, 8.722, 1.799], [1.259, 2.18, 1.799], [0.0, 0.0, 1.799], [3.777, 2.18, 1.799], [2.518, 4.361, 1.799], [0.0, 4.361, 1.799], [2.518, 7.268, 2.313], [0.0, 7.268, 2.313], [3.777, 0.727, 2.313], [2.518, 2.907, 2.313], [1.259, 0.727, 2.313], [0.0, 2.907, 2.313], [3.777, 5.088, 2.313], [1.259, 5.088, 2.313], [2.517, 7.267, 3.856], [-0.0, 7.266, 3.854], [3.776, 0.729, 3.854], [2.517, 2.906, 3.854], [1.258, 0.727, 3.855], [0.0, 2.906, 3.855], [3.778, 5.086, 3.854], [1.257, 5.084, 3.855], [2.516, 1.453, 4.372], [1.257, 7.995, 4.369], [3.776, 3.634, 4.37], [-0.001, 1.453, 4.369], [2.516, 5.812, 4.367], [1.259, 3.632, 4.368], [0.001, 5.814, 4.369], [3.778, 7.997, 4.365], [1.258, 3.633, 5.909], [3.776, 7.993, 5.906], [5.036, 1.455, 5.91], [3.777, 3.634, 5.909], [2.519, 5.814, 5.909], [-0.002, 5.815, 5.908], [2.516, 1.453, 5.912], [1.259, 7.994, 5.908], [-0.002, 0.001, 6.418], [1.259, 2.181, 6.422], [3.776, 2.18, 6.42], [0.0, 4.362, 6.421], [2.516, 4.361, 6.418], [2.518, 8.72, 6.418], [1.259, 6.541, 6.419], [3.775, 6.542, 6.423], [5.035, 0.001, 7.97], [3.776, 2.183, 7.972], [2.518, 4.36, 7.968], [1.259, 2.182, 7.971], [2.518, -0.001, 7.968], [1.259, 6.541, 7.97], [3.776, 6.54, 7.973], [5.034, 4.363, 7.97], [1.26, 5.087, 8.454], [3.776, 5.087, 8.46], [0.0, 2.909, 8.46], [2.517, 2.909, 8.462], [0.001, 7.268, 8.459], [1.259, 0.728, 8.454], [2.517, 7.267, 8.458], [3.775, 0.728, 8.458], [1.268, 5.086, 9.557], [3.775, 5.091, 9.564], [5.028, 2.912, 9.566], [2.498, 2.914, 9.569], [1.265, 0.73, 9.558], [5.037, 7.275, 9.564], [2.518, 7.269, 9.562], [3.776, 0.736, 9.563], [1.387, 0.745, 12.592], [2.335, 5.103, 12.882], [3.829, 7.756, 13.794], [3.83, 2.452, 13.8], [1.293, 7.316, 14.189], [1.294, 2.894, 14.19], [4.994, 5.105, 14.66], [1.148, 0.744, 15.613], [4.921, 7.277, 16.448], [4.921, 2.932, 16.448], [2.436, 6.565, 16.369], [2.436, 3.645, 16.37], [3.615, 0.744, 17.188], [4.871, 5.104, 17.923], [3.59, 2.918, 18.782], [3.59, 7.291, 18.781], [1.072, 2.22, 18.78], [1.072, 7.989, 18.78], [2.308, 5.104, 19.64], [3.563, 0.744, 20.373], [2.257, 7.278, 21.113], [2.257, 2.931, 21.113], [4.743, 6.564, 21.191], [4.743, 3.644, 21.193]]}}], "notes_on_the_results": {"notes": ["at hole barriers under 0.59 eV the Fermi level is inside r²SCAN's own valence band, whose holes may hold the barrier up"]}, "run_times": ["structure search with the learned potential PET-MAD (208 atoms): 1,882 s on 16 vCPUs (AMD EPYC).", "r²SCAN relaxation in our DFT code (208 atoms): 374 s on 16 vCPUs (AMD EPYC).", "r²SCAN single point in our DFT code (208 atoms): 860 s on 16 vCPUs (AMD EPYC)."]}